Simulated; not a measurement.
{"series": "AlN with 2 Li on cation sites and 2 X on cation sites, in a cell of 48 formula units, stress-free", "what_changes": "the element X", "about": "These values are gathered from the members' own records, and the series may have further members that aren't given here. A pair of members is compared in the methods that have both. The methods disagree on it if two put it in opposite orders, each by more than any stated margin, and it's otherwise too close to tell if one is within that margin. Signs are counted likewise. A percentage is null where the mean size is within the margin. Agreement between methods doesn't show that they're right.", "quantities": [{"quantity": "the rock salt phase's energy over the wurtzite phase's, in meV per formula unit", "methods_and_checks": ["DFT, from structures that the learned potential PET-MAD proposed. Each semilocal functional has its own relaxations, and any other method is a single point on those of r²SCAN+rVV10. Rock salt's cations are always quasi-random. The nearest checks against measurements follow, for r²SCAN+rVV10. The dopant's share past which rock salt is lower than wurtzite, against where it first appears in films: 33% off on 4 values (mark 25%). This missed our marks. It's 49% against 35 to 40% in AlScN, 37% against 58% in ZnMgO, and 19% against 30% in AlCrN."], "members": [{"member": "Ta", "r²SCAN+rVV10": 239.8, "r²SCAN": 281.6, "PBEsol": 151.8, "LDA": 136.0, "HSE06": 231.6}, {"member": "V", "r²SCAN+rVV10": 245.6, "r²SCAN": 287.1, "PBEsol": 156.9, "LDA": 139.0, "HSE06": 245.1}, {"member": "P", "r²SCAN+rVV10": 325.9, "r²SCAN": 366.8, "PBEsol": 228.1, "LDA": 212.7, "HSE06": 317.5}], "agreement": {"margin": 2.0, "all methods": {"on_each_member's_sign": {"agree": 3, "disagree": 0}, "on_each_pair's_order": {"agree": 3, "disagree": 0}}, "r²SCAN against r²SCAN+rVV10": {"on_each_member's_sign": {"agree": 3, "disagree": 0}, "on_each_pair's_order": {"agree": 3, "disagree": 0}, "mean_difference": 41.4, "mean_absolute_difference_as_percent_of_the_mean_size": 15.3, "mean_absolute_difference_in_changes_between_members_as_percent_of_their_mean_size": 1.0}, "PBEsol against r²SCAN+rVV10": {"on_each_member's_sign": {"agree": 3, "disagree": 0}, "on_each_pair's_order": {"agree": 3, "disagree": 0}, "mean_difference": -91.5, "mean_absolute_difference_as_percent_of_the_mean_size": 33.8, "mean_absolute_difference_in_changes_between_members_as_percent_of_their_mean_size": 11.4}, "LDA against r²SCAN+rVV10": {"on_each_member's_sign": {"agree": 3, "disagree": 0}, "on_each_pair's_order": {"agree": 3, "disagree": 0}, "mean_difference": -108.0, "mean_absolute_difference_as_percent_of_the_mean_size": 39.9, "mean_absolute_difference_in_changes_between_members_as_percent_of_their_mean_size": 10.9}, "HSE06 against r²SCAN+rVV10": {"on_each_member's_sign": {"agree": 3, "disagree": 0}, "on_each_pair's_order": {"agree": 3, "disagree": 0}, "mean_difference": -5.7, "mean_absolute_difference_as_percent_of_the_mean_size": 2.1, "mean_absolute_difference_in_changes_between_members_as_percent_of_their_mean_size": 9.2}}}, {"quantity": "the wurtzite phase's gap, in eV", "methods_and_checks": ["DFT, from structures that the learned potential PET-MAD proposed. Each semilocal functional has its own relaxations, and any other method is a single point on those of r²SCAN+rVV10. The gap counts a defect's level. The nearest checks against measurements follow. The HSE06 gap, against AlScN, AlBN, AlYN and ZnMgO films: 12% off on 13 values (mark 10%); the changes are 39% off; 7 of 8 go the right way. This missed our marks."], "members": [{"member": "Ta", "r²SCAN+rVV10": 2.83, "r²SCAN": 2.84, "PBEsol": 2.46, "LDA": 2.42, "HSE06": 3.73}, {"member": "V", "r²SCAN+rVV10": 1.26, "r²SCAN": 1.25, "PBEsol": 1.07, "LDA": 1.05, "HSE06": 2.24}, {"member": "P", "r²SCAN+rVV10": 3.77, "r²SCAN": 3.78, "PBEsol": 3.12, "LDA": 3.32, "HSE06": 4.56}], "agreement": {"margin": 0.03, "all methods": {"on_each_member's_sign": {"agree": 3, "disagree": 0}, "on_each_pair's_order": {"agree": 3, "disagree": 0}}, "r²SCAN against r²SCAN+rVV10": {"on_each_member's_sign": {"agree": 3, "disagree": 0}, "on_each_pair's_order": {"agree": 3, "disagree": 0}, "mean_difference": 0.00333, "mean_absolute_difference_as_percent_of_the_mean_size": 0.4, "mean_absolute_difference_in_changes_between_members_as_percent_of_their_mean_size": 0.8}, "PBEsol against r²SCAN+rVV10": {"on_each_member's_sign": {"agree": 3, "disagree": 0}, "on_each_pair's_order": {"agree": 3, "disagree": 0}, "mean_difference": -0.403, "mean_absolute_difference_as_percent_of_the_mean_size": 15.4, "mean_absolute_difference_in_changes_between_members_as_percent_of_their_mean_size": 18.3}, "LDA against r²SCAN+rVV10": {"on_each_member's_sign": {"agree": 3, "disagree": 0}, "on_each_pair's_order": {"agree": 3, "disagree": 0}, "mean_difference": -0.357, "mean_absolute_difference_as_percent_of_the_mean_size": 13.6, "mean_absolute_difference_in_changes_between_members_as_percent_of_their_mean_size": 9.6}, "HSE06 against r²SCAN+rVV10": {"on_each_member's_sign": {"agree": 3, "disagree": 0}, "on_each_pair's_order": {"agree": 3, "disagree": 0}, "mean_difference": 0.89, "mean_absolute_difference_as_percent_of_the_mean_size": 34.0, "mean_absolute_difference_in_changes_between_members_as_percent_of_their_mean_size": 7.6}}}, {"quantity": "the barrier to uniform reversal by the layered hexagonal structure, in meV per formula unit", "methods_and_checks": ["DFT, from structures that the learned potential PET-MAD proposed. Each semilocal functional has its own relaxations, and any other method is a single point on those of r²SCAN+rVV10. A barrier is its top over the starting state, so it leaves out the larger climb from any lower structure on the way. Barriers have no measured values. The nearest checks against measurements follow, for r²SCAN+rVV10. The steepest slope of a uniform reversal's energy against its polarisation, in stress-free cells, against alloy films' coercive fields: 4.0 times as large on 9 values (mark 50%). This missed our marks. In clamped AlScN it's 6 times. Films switch by nuclei and moving walls. That slope's relative changes, against those of coercive fields: the changes are 39% off; 12 of 14 go the right way. This met our marks."], "members": [{"member": "Ta", "r²SCAN+rVV10": 159.1, "r²SCAN": 168.0, "PBEsol": 130.0, "LDA": 126.9, "HSE06": 156.4}, {"member": "V", "r²SCAN+rVV10": 167.9, "r²SCAN": 176.8, "PBEsol": 138.4, "LDA": 134.8, "HSE06": 169.2}, {"member": "P", "r²SCAN+rVV10": 224.7, "r²SCAN": 234.1, "PBEsol": 190.5, "LDA": 188.0, "HSE06": 222.8}], "agreement": {"margin": 2.0, "all methods": {"on_each_member's_sign": {"agree": 3, "disagree": 0}, "on_each_pair's_order": {"agree": 3, "disagree": 0}}, "r²SCAN against r²SCAN+rVV10": {"on_each_member's_sign": {"agree": 3, "disagree": 0}, "on_each_pair's_order": {"agree": 3, "disagree": 0}, "mean_difference": 9.07, "mean_absolute_difference_as_percent_of_the_mean_size": 4.9, "mean_absolute_difference_in_changes_between_members_as_percent_of_their_mean_size": 0.8}, "PBEsol against r²SCAN+rVV10": {"on_each_member's_sign": {"agree": 3, "disagree": 0}, "on_each_pair's_order": {"agree": 3, "disagree": 0}, "mean_difference": -30.9, "mean_absolute_difference_as_percent_of_the_mean_size": 16.8, "mean_absolute_difference_in_changes_between_members_as_percent_of_their_mean_size": 7.8}, "LDA against r²SCAN+rVV10": {"on_each_member's_sign": {"agree": 3, "disagree": 0}, "on_each_pair's_order": {"agree": 3, "disagree": 0}, "mean_difference": -34.0, "mean_absolute_difference_as_percent_of_the_mean_size": 18.5, "mean_absolute_difference_in_changes_between_members_as_percent_of_their_mean_size": 6.9}, "HSE06 against r²SCAN+rVV10": {"on_each_member's_sign": {"agree": 3, "disagree": 0}, "on_each_pair's_order": {"agree": 3, "disagree": 0}, "mean_difference": -1.1, "mean_absolute_difference_as_percent_of_the_mean_size": 1.1, "mean_absolute_difference_in_changes_between_members_as_percent_of_their_mean_size": 6.1}}}, {"quantity": "the barrier on the lowest free path found, in meV per formula unit", "methods_and_checks": ["DFT, from structures that the learned potential PET-MAD proposed. Each semilocal functional has its own relaxations, and any other method is a single point on those of r²SCAN+rVV10. A barrier is its top over the starting state, so it leaves out the larger climb from any lower structure on the way. On a free path the rows of atoms needn't reverse in step, so its barrier depends on the cell's size. The main method is r²SCAN+rVV10. The other methods have only the saddle that is highest in the main one. Barriers have no measured values. The nearest checks against measurements follow, for r²SCAN+rVV10. The steepest slope of a uniform reversal's energy against its polarisation, in stress-free cells, against alloy films' coercive fields: 4.0 times as large on 9 values (mark 50%). This missed our marks. In clamped AlScN it's 6 times. Films switch by nuclei and moving walls. That slope's relative changes, against those of coercive fields: the changes are 39% off; 12 of 14 go the right way. This met our marks."], "members": [{"member": "Ta", "r²SCAN+rVV10": 77.4, "r²SCAN": 73.8, "PBEsol": 75.2, "LDA": 78.2, "HSE06": 73.9}, {"member": "V", "r²SCAN+rVV10": 83.1, "r²SCAN": 79.1, "PBEsol": 81.5, "LDA": 84.7, "HSE06": 78.9}, {"member": "P", "r²SCAN+rVV10": 86.2, "r²SCAN": 83.5, "PBEsol": 82.0, "LDA": 84.5, "HSE06": 84.4}], "agreement": {"margin": 2.0, "all methods": {"on_each_member's_sign": {"agree": 3, "disagree": 0}, "on_each_pair's_order": {"agree": 2, "disagree": 0, "too_close_to_tell": 1}}, "r²SCAN against r²SCAN+rVV10": {"on_each_member's_sign": {"agree": 3, "disagree": 0}, "on_each_pair's_order": {"agree": 3, "disagree": 0}, "mean_difference": -3.43, "mean_absolute_difference_as_percent_of_the_mean_size": 4.2, "mean_absolute_difference_in_changes_between_members_as_percent_of_their_mean_size": 14.8}, "PBEsol against r²SCAN+rVV10": {"on_each_member's_sign": {"agree": 3, "disagree": 0}, "on_each_pair's_order": {"agree": 2, "disagree": 0, "too_close_to_tell": 1}, "mean_difference": -2.67, "mean_absolute_difference_as_percent_of_the_mean_size": 3.2, "mean_absolute_difference_in_changes_between_members_as_percent_of_their_mean_size": 29.5}, "LDA against r²SCAN+rVV10": {"on_each_member's_sign": {"agree": 3, "disagree": 0}, "on_each_pair's_order": {"agree": 2, "disagree": 0, "too_close_to_tell": 1}, "mean_difference": 0.233, "mean_absolute_difference_as_percent_of_the_mean_size": 1.7, "mean_absolute_difference_in_changes_between_members_as_percent_of_their_mean_size": 37.5}, "HSE06 against r²SCAN+rVV10": {"on_each_member's_sign": {"agree": 3, "disagree": 0}, "on_each_pair's_order": {"agree": 3, "disagree": 0}, "mean_difference": -3.17, "mean_absolute_difference_as_percent_of_the_mean_size": 3.9, "mean_absolute_difference_in_changes_between_members_as_percent_of_their_mean_size": 27.3}}}, {"quantity": "the polarisation that reverses by the layered hexagonal structure, in μC/cm²", "methods_and_checks": ["DFT, from structures that the learned potential PET-MAD proposed. Each semilocal functional has its own relaxations, and any other method is a single point on those of r²SCAN+rVV10. The nearest checks against measurements follow, for r²SCAN+rVV10. The polarisation, against the remanent one of AlScN, AlBN, AlYN, AlGdN, GaScN and ZnMgO films: 7% off on 15 values (mark 10%); the changes are 37% off; 6 of 6 go the right way. This met our marks."], "members": [{"member": "Ta", "r²SCAN+rVV10": 130.8, "r²SCAN": 130.7, "PBEsol": 129.5, "LDA": 131.3}, {"member": "V", "r²SCAN+rVV10": 133.8, "r²SCAN": 133.6, "PBEsol": 132.5, "LDA": 134.6}, {"member": "P", "r²SCAN+rVV10": 135.9, "r²SCAN": 135.7, "PBEsol": 134.7, "LDA": 136.9}], "agreement": {"margin": 0.3, "all methods": {"on_each_member's_sign": {"agree": 3, "disagree": 0}, "on_each_pair's_order": {"agree": 3, "disagree": 0}}, "r²SCAN against r²SCAN+rVV10": {"on_each_member's_sign": {"agree": 3, "disagree": 0}, "on_each_pair's_order": {"agree": 3, "disagree": 0}, "mean_difference": -0.167, "mean_absolute_difference_as_percent_of_the_mean_size": 0.1, "mean_absolute_difference_in_changes_between_members_as_percent_of_their_mean_size": 2.0}, "PBEsol against r²SCAN+rVV10": {"on_each_member's_sign": {"agree": 3, "disagree": 0}, "on_each_pair's_order": {"agree": 3, "disagree": 0}, "mean_difference": -1.27, "mean_absolute_difference_as_percent_of_the_mean_size": 0.9, "mean_absolute_difference_in_changes_between_members_as_percent_of_their_mean_size": 2.0}, "LDA against r²SCAN+rVV10": {"on_each_member's_sign": {"agree": 3, "disagree": 0}, "on_each_pair's_order": {"agree": 3, "disagree": 0}, "mean_difference": 0.767, "mean_absolute_difference_as_percent_of_the_mean_size": 0.6, "mean_absolute_difference_in_changes_between_members_as_percent_of_their_mean_size": 9.8}}}]}